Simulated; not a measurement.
{"formula": "BeI2", "space_group": "Ibam", "property": "point defect", "of": {"defect": "interstitial Be"}, "method": {"name": "r²SCAN+rVV10 supercell at one k-point, searched from several starting structures in PBEsol, corrected for its size, and set against HSE06's band edges", "program": "VASP 6.6.1, with our DFT code for the band edges and the permittivity, and pydefect 0.10.1 for the correction"}, "notes": ["Charges from +2 to −4 were calculated, in a supercell of 48 atoms whose images lie 12.0 Å apart. There, at one mean-value k-point, away from Γ, VASP relaxed 18 defect structures with PBEsol, and then, with r²SCAN+rVV10, the best at each charge that the defect held. A relaxation stops, often at its first step in the second functional, once it is predicted to gain under 4 meV more in the first or 8 meV in the second, and that gain is counted. One that runs out of steps may have up to 50 meV left. The size correction (after Kumagai and Oba) uses a static permittivity of 4.0 to 6.1 by axis.", "Each charge's spin was chosen at a k-point that splits degenerate levels, and in PBEsol unless another came close there, so a higher one may be the true one. Only the nearest neighbours are listed, so longer bonds may be left out.", "The remaining notes are on the crystal's structure and ground state.", "A real form can lie above another if it is made at high pressure or temperature. DFT can also misrank two forms, as r²SCAN puts rutile above anatase, and hcp Co above bcc.", "The gap of a halide in r²SCAN+rVV10 is typically 25 to 35% too narrow, by our tests.", "With spin–orbit coupling a gap in r²SCAN+rVV10 is usually too narrow, so it needn't be nearer the real one than the gap without."], "caution": "Some of these results are doubtful; see the notes after them.", "values": {"stable_charges": null, "transition_levels": null, "formation_energy_with_fermi_level_at_valence_band_top_eV": null, "formation_energy_with_fermi_level_in_mid_gap_eV": null}, "structure": {"cell": {"a": 5.985, "b": 11.329, "c": 6.01}, "sites": [["Be", "4a", 0, 0, 0.25], ["I", "8j", 0.224, 0.1186, 0]], "relaxed_in": "r²SCAN+rVV10", "starting_structure": "a measured one from the Crystallography Open Database"}, "ground_state": {"method": "r²SCAN+rVV10", "program": "our DFT code", "energy_above_hull_meV_per_atom": 13, "magnetic_order": "none"}, "notes_on_the_results": {"notes": ["The band edges are HSE06's, by our DFT code, 4.8 eV apart. Aligned by the mean electrostatic potential, HSE06's valence-band top lies 0.38 eV below r²SCAN+rVV10's, and its conduction-band bottom 0.19 eV above r²SCAN+rVV10's, whose gap is 4.21 eV with the supercell's settings. These values leave out spin–orbit coupling, which narrows the ground state's gap by 0.34 eV. Unless it is said below, a deep level stays put while those edges move, so its depth changes by that edge's shift.", "The defect's levels aren't settled, since at a charge of −3 and −4 the whole cell rearranged. Started from the same rearrangement, the perfect supercell gains nothing that matters in PBEsol, so the rearrangement is the defect's own, and reaches too far for this cell.", "The study goes on without counting those runs of the defect, so none of the numbers below is settled. That leaves no calculated state at a charge of −3 and −4, though one there may be stable. It may lie far lower, so any formation energy below may be far too high, and any charge beyond those that were calculated is a guess. As the Fermi level rises through the gap, the defect's charge goes from +2 to 0, then −1, then −2. (+2/0) lies 2.32 eV above the valence-band top and 2.46 eV below the conduction-band bottom. It takes more than one electron at once (negative U), and there the charge +1 lies 0.34 eV higher. (0/−1) lies 3.61 eV above the valence-band top and 1.17 eV below the conduction-band bottom. (−1/−2) lies 4.35 eV above the valence-band top and 0.42 eV below the conduction-band bottom.", "At a charge of +2, it has 4 I at 2.40 to 2.50 Å. At a charge of 0, it has 2 Be at 2.17 Å and 3 I at 2.46 to 2.54 Å, and one Be atom has moved 1.4 Å towards it. At a charge of −1, with one unpaired electron and 45% of the atoms' spin on one Be, it has 2 Be at 2.10 Å and 2 I at 2.42 to 2.46 Å, and 2 Be atoms have moved 1.4 Å towards it. At a charge of −2, it has 2 Be at 2.21 Å and 2 I at 2.25 to 2.30 Å, and 2 I atoms have moved 1.1 to 1.4 Å off their sites.", "Formation energy, not settled: 2.91 eV with the Fermi level in mid-gap (−1.72 eV at the valence-band top and 1.32 eV at the conduction-band bottom), with a chemical potential, counted from the element at 0 K, of 0.00 eV for Be, in equilibrium with elemental Be. By these energies the crystal can't form from I₂ at 1000 K and 1 bar (−1.06 eV for I), so the growth that needs the least of that gas is taken, whether or not it is the best. Where the energy is below zero, the defect would form until it had moved the Fermi level.", "At a charge of +1 the defect can capture a hole from the valence-band top, which frees 2.66 eV. Its luminescence isn't settled, since its levels aren't, so these numbers are only for information. The atoms then rearrange, by 12.5 amu^½ Å in mass-weighted distance, and give 2.82 eV to phonons, which is more than that, so it gives off no light. Of that relaxation, 0.41 eV is the correction for the cell's size, mostly for the ions' polarisation beyond it. The motion and its forces are only those within the cell. An atom moves by 1.5 Å or more, so that distance is too long if a like site lies nearer. By the forces that set off that motion, the phonons' mean energy is 28 meV, and so the Huang–Rhys factor is 102. The two states' parabolas cross 0.00 eV up, which is the classical barrier to capture without light. Any error in HSE06's gap passes into these energies. This capture is at the level (+2/+1), 2.66 eV above the valence-band top and 2.12 eV below the conduction-band bottom. That isn't among the levels above, since the state at a charge of +1 misses being stable by 0.34 eV where it comes nearest. In that state, with one unpaired electron and 69% of the atoms' spin on two Be, it has 1 Be at 2.32 Å and 3 I at 2.41 to 2.51 Å, and one Be atom has moved 1.3 Å towards it.", "At a charge of −3 and −4 at least one starting structure didn't settle, or rearranged the whole cell, and is left out. At a charge of −1 or −2 the defect has more electrons than its kind usually holds. The extra electrons may be trapped on the host's atoms beside it, and no run shows whether they would be lower if trapped far away.", "These further numbers aren't settled. States at a charge of −3 and −4 aren't counted, since the whole cell rearranged. If they are counted, then by r²SCAN+rVV10's own states, at +2, +1, 0, −1, −2, −3 and −4, (−2/−3) lies 0.10 eV below the conduction-band bottom, and the uncounted state at a charge of −4 misses being stable by 0.57 eV.", "The remaining notes are on the crystal's structure and ground state.", "The crystal lies 13 meV per atom above another structure of this formula, a measured one (COD 1526855) in space group I4_1/acd."], "on_the_method": {"known_error": "This sort of defect wasn't checked systematically, but donors' levels deeper than 0.1 eV were 0.4 eV from measured ones on average, and anion vacancies' 0.6 eV; formation energies were 0.5 eV off for Schottky and Frenkel pairs, nearly all in halides, and a like calculation of neutral oxygen vacancies was 0.8 eV off."}}, "run_times": {"this_property": ["Our DFT code, r²SCAN single point, 2 runs (6 atoms): 6 s (48 k-points) and 10 s (200 k-points) on 4 vCPUs (AMD EPYC).", "Our DFT code, r²SCAN single point with band energies, 3 runs (6 atoms, 48 k-points): from 6 s (bands at 11 k-points) to 11 s (bands at 77 k-points) on 4 vCPUs (AMD EPYC), summing to 24 s.", "Our DFT code, HSE06 single point with band energies (6 atoms, 32 k-points, bands at 4 k-points): 47 s on 16 vCPUs (Intel Xeon).", "Our DFT code, r²SCAN single point with band energies (6 atoms, 5×5×5 k-mesh, bands at 4 k-points): 6 s on 4 vCPUs (Intel Xeon).", "Our DFT code, r²SCAN DFPT Γ-point phonons, permittivity and Born charges with their ground state (6 atoms, 48 k-points, further k-points of its own for the field's response): 17 s on 16 vCPUs (Intel Xeon).", "pydefect, finite-size charge corrections, 24 runs: 1 to 4 s each on 4 vCPUs (AMD EPYC), summing to 58 s.", "Its runs, timed or not, include those on the perfect crystal, and any on an element, but not those behind its hull of competing phases."]}}